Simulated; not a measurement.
{"formula": "La3CuAl3", "space_group": "C2/m", "property": "orbital make-up of the electronic states", "method": {"name": "r²SCAN, with Löwdin's projections of the states", "program": "our DFT code", "known_error": "In our tests on 61 crystals, our DFT code and VASP agreed within 0.05 eV on a centre and 1 point on a share nine times in ten, but another choice of orbitals often changes a share by 10 to 60% of itself, and typically moves a centre by 0.1 eV, or by 0.3 for an early metal's d and 0.7 for a metal's p."}, "notes": ["Our DFT code projects the states on free atoms' orbitals, made orthogonal by Löwdin's method, and our own script averages over energy, so counts and shares are approximate.", "A shell's centre is the mean energy of the middle 80% of its filled states, over all its element's atoms, and its marks are the means around their 10% and 90% points. Its count includes its share of the bonds, so a formally empty shell has one too.", "Energies are from the Fermi level, and states are counted down to −12 eV, or −17 for La 5d and Al 3p. A shell may have gaps between its marks, so its centre is a mean and needn't be a level. Weight in a distant band can pull a mark far out, and the centre too.", "Densities of states are of both spins, and are converged to about 5%, except beside narrow peaks and in dips. Those at the Fermi level are averaged over about 0.1 eV, so beside a steep edge they take in its tail.", "The rest of the states lies in shells that aren't named, such as most elements' outer s, or in no orbital, as between the atoms. Most metals' empty p shells aren't projected on, so their neighbours' counts and shares take in part of that weight.", "The d shell of La is wide enough to take in part of the neighbours' states, so its weight in the filled states and at the Fermi level can be too high.", "The f shell of La is empty in the free atom, so its count is mixed in from other states, and its weight in the filled states and at the Fermi level depends much on the projection."], "values": {"filled_shells": {"La 5d": {"electrons_per_atom": 2.4, "centre_eV": -1.61, "lower_mark_eV": -4.9, "upper_mark_eV": -0.3}, "La 4f": {"electrons_per_atom": 0.1, "centre_eV": -1.11, "lower_mark_eV": -3.6, "upper_mark_eV": -0.2}, "Cu 3d": {"electrons_per_atom": 9.7, "centre_eV": -3.11, "lower_mark_eV": -3.5, "upper_mark_eV": -2.5}, "Al 3p": {"electrons_per_atom": 2.2, "centre_eV": -1.85, "lower_mark_eV": -4.9, "upper_mark_eV": -0.4}}, "states_at_the_fermi_level_per_eV_per_atom": 0.65, "mean_states_per_eV_per_atom_in_ranges_from_the_fermi_level": {"−1.5 to 0 eV": 0.83, "−0.3 to 0 eV": 0.64, "0 to 0.3 eV": 0.61, "0 to 1.5 eV": 0.73}, "shares_at_the_fermi_level_percent": {"La 5d": 53, "Al 3p": 29, "La 4f": 7, "Cu 3d": 2, "the rest": 9}, "states_at_the_fermi_level_per_eV_per_atom_of_its_element": {"La 5d": 0.8, "La 4f": 0.1, "Cu 3d": 0.11, "Al 3p": 0.44}}, "structure": {"cell": {"a": 10.819, "b": 4.751, "c": 13.74, "beta": 101}, "sites": [["La", "4i", 0.0112, 0, 0.2542], ["La", "4i", 0.1777, 0, 0.5551], ["La", "4i", 0.3612, 0, 0.8682], ["Cu", "4i", 0.3326, 0, 0.0947], ["Al", "4i", 0.1146, 0, 0.9726], ["Al", "4i", 0.3111, 0, 0.2742], ["Al", "4i", 0.4832, 0, 0.5921]], "relaxed_in": "r²SCAN", "starting_structure": "a calculated one from the Alexandria database"}, "ground_state": {"method": "r²SCAN", "program": "our DFT code", "energy_above_hull_meV_per_atom": 57, "magnetic_order": "none"}, "notes_on_the_results": {"notes": ["Within 1.5 eV of the Fermi level the density of states, per eV and atom and averaged over about 0.1 eV, is highest (1.18) at the upper end of that range. Within 1.5 eV of the Fermi level it is lowest (0.38) at +0.50 eV."]}, "run_times": {"this_property": ["Our DFT code, r²SCAN single point with density of states (14 atoms, 192 k-points, 1,125-point k-mesh for the density of states): 59 s on 16 vCPUs (AMD EPYC)."]}}